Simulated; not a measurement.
{"formula": "K2Mn(SeO3)2", "space_group": "R-3m", "property": "phonon spectrum", "method": {"name": "harmonic phonons by finite displacements in r²SCAN+U", "program": "The DFT code for the forces and phonopy 4.13 for the interpolation, with our own scripts for the force constants and sums", "known_error": "In our tests of r²SCAN on magnetic insulators, mostly with a U, the highest optical frequency at Γ, without any longitudinal shift, was typically 1% from the measured one and at worst 35% (17 crystals), and the entropy, which lacks the spins' part, up to 22% too low (4)."}, "notes": ["The force constants are from frozen waves at 6 distinct wavevectors, on a superlattice that is at least 11 Å across.", "Its magnetic state has less symmetry than its space group, as has any distortion that comes with it, which can split modes, and where it makes two kinds of one named point, the softer is listed.", "The LO–TO splitting is from Born charges and ε∞ found by perturbation theory with PBEsol+U, on the crystal as relaxed in PBEsol+U, with a U of 3.9 eV on Mn, so the longitudinal modes and the highest frequency are less sure than the rest.", "The optical frequencies at Γ are without the shift of the longitudinal modes.", "The sums over the modes are given whether or not the crystal survives to each temperature, and leave out anharmonicity, thermal expansion and the spins' part.", "An instability between the calculated wavevectors could be missed, as could a weak one to a uniform strain.", "The Debye temperature is that of a Debye spectrum with the same mean frequency, and can lie far from the usual one, which rests on the sound waves.", "The dispersion's lines are in the reciprocal axes of the conventional cell, and run from Γ up to the wave that doubles the primitive cell. A point with * is interpolated, which is least sure for the lowest branches, and can make a real mode imaginary. At ζ = 0 the longitudinal modes have their shift for that direction. The moments make some equivalent directions unlike. Each line is only one of those, and its indices don't say which.", "Wavevectors q are in the reciprocal axes of the conventional cell.", "The remaining notes are on the crystal's structure and ground state.", "In our tests on oxides of divalent Mn or Ni, the gap in r²SCAN with a U was mostly too narrow, by up to 1.8 eV.", "r²SCAN+U can choose the wrong magnetic order, or give one to a crystal that really has none."], "values": {"has_imaginary_modes": false, "highest_frequency_cm-1": 822, "optical_frequencies_at_gamma_cm-1": [48, 87, 87, 99, 101, 101, 124, 124, 127, 167, 169, 176, 176, 184, 184, 191, 219, 219, 345, 345, 368, 368, 455, 486, 721, 721, 728, 728, 810, 815], "highest_longitudinal_frequency_at_gamma_cm-1": 819, "frequencies_at_zone_boundary_cm-1": {"q = (0, 0, 3/2)": [41, 41, 56, 63, 63, 92, 95, 112, 112, 122, 122, 140, 140, 174, 174, 187, 187, 191, 201, 220, 220, 352, 352, 360, 360, 481, 502, 724, 724, 725, 725, 817, 820], "q = (1/2, 0, 1/2)": [66, 69, 76, 77, 77, 101, 108, 124, 126, 133, 137, 143, 150, 158, 165, 178, 185, 197, 222, 256, 257, 346, 348, 364, 382, 442, 475, 723, 730, 759, 799, 806, 822], "q = (0, 1/2, 1)": [66, 68, 80, 88, 98, 99, 114, 126, 126, 132, 132, 135, 147, 154, 164, 182, 183, 195, 220, 246, 267, 338, 356, 368, 372, 451, 469, 720, 733, 771, 797, 807, 810]}, "dispersion_cm-1": {"(ζ, 0, 0)": {"ζ = 0": [0, 0, 0, 48, 87, 99, 101, 101, 103, 124, 124, 127, 167, 169, 176, 179, 184, 184, 191, 219, 291, 345, 345, 368, 368, 455, 486, 721, 721, 728, 810, 814, 815], "ζ = 3/4*": [48, 67, 69, 84, 88, 95, 110, 113, 118, 122, 130, 132, 144, 162, 170, 176, 188, 189, 221, 224, 267, 348, 353, 355, 371, 459, 484, 722, 729, 741, 779, 811, 818], "ζ = 3/2": [66, 68, 80, 88, 98, 99, 114, 126, 126, 132, 132, 135, 147, 154, 164, 182, 183, 195, 220, 246, 267, 338, 356, 368, 372, 451, 469, 720, 733, 771, 797, 807, 810]}, "(ζ, ζ, 0)": {"ζ = 0": [0, 0, 0, 48, 87, 99, 101, 101, 103, 124, 124, 127, 167, 169, 176, 179, 184, 184, 191, 219, 291, 345, 345, 368, 368, 455, 486, 721, 721, 728, 810, 814, 815], "ζ = 1/3*": [63, 86, 94, 99, 105, 107, 108, 118, 120, 126, 128, 129, 141, 158, 160, 194, 200, 220, 221, 228, 246, 350, 358, 363, 374, 445, 469, 729, 729, 769, 800, 801, 816], "ζ = 1/2": [66, 68, 80, 88, 98, 99, 114, 126, 126, 132, 132, 135, 147, 154, 164, 182, 183, 195, 220, 246, 267, 338, 356, 368, 372, 451, 469, 720, 733, 771, 797, 807, 810]}, "(0, 0, ζ)": {"ζ = 0": [0, 0, 0, 48, 87, 87, 99, 101, 101, 124, 124, 127, 167, 175, 176, 184, 184, 191, 213, 219, 219, 345, 345, 368, 368, 486, 492, 721, 721, 728, 728, 815, 819], "ζ = 3/4*": [21, 21, 52, 58, 78, 78, 97, 107, 107, 123, 123, 132, 157, 175, 175, 185, 186, 192, 207, 219, 220, 348, 348, 365, 365, 483, 498, 722, 722, 727, 727, 816, 820], "ζ = 3/2": [41, 41, 56, 63, 63, 92, 95, 112, 112, 122, 122, 140, 140, 174, 174, 187, 187, 191, 201, 220, 220, 352, 352, 360, 360, 481, 502, 724, 724, 725, 725, 817, 820]}}, "density_of_states": {"bin_width_cm-1": 50, "percent_of_modes": [1, 14, 23, 15, 7, 3, 3, 9, 2, 4, 0, 0, 0, 0, 7, 4, 7]}, "mean_frequency_cm-1": 301, "mean_frequency_by_element_cm-1": {"K": 119, "Mn": 179, "Se": 256, "O": 398}, "debye_temperature_of_the_mean_frequency_K": 578, "widest_gap_cm-1": 217, "branch_groups": [{"branches": 21, "range_cm-1": [0, 291], "kinetic_energy_percent": {"O": 37, "K": 29, "Se": 21, "Mn": 14}}, {"branches": 4, "range_cm-1": [338, 382], "kinetic_energy_percent": {"O": 89}}, {"branches": 2, "range_cm-1": [442, 502], "kinetic_energy_percent": {"O": 81, "Se": 17}}, {"branches": 6, "range_cm-1": [719, 822], "kinetic_energy_percent": {"O": 83, "Se": 16}}], "zero_point_energy_meV_per_atom": 56.1, "vibrational_free_energy_meV_per_atom": {"50 K": 56, "100 K": 53, "200 K": 38, "298 K": 15, "600 K": -94, "1000 K": -295}, "vibrational_entropy_J_per_K_mol_atoms": {"50 K": 2.7, "100 K": 8.8, "200 K": 19.0, "298 K": 26.5, "600 K": 41.9, "1000 K": 54.1}, "isochoric_heat_capacity_J_per_K_mol_atoms": {"50 K": 5.7, "100 K": 11.8, "200 K": 17.4, "298 K": 20.2, "600 K": 23.3, "1000 K": 24.3}, "isochoric_specific_heat_at_298_K_J_per_g_K": 0.573, "mean_on_site_force_constant_N_per_m": {"K": 37, "Mn": 122, "Se": 588, "O": 211}, "rms_displacement_along_one_axis_at_298_K_Å": {"K": 0.142, "Mn": 0.097, "Se": 0.093, "O": 0.128}, "rms_displacement_along_one_axis_at_0_K_Å": {"K": 0.064, "Mn": 0.046, "Se": 0.041, "O": 0.068}, "rms_displacement_by_axis_at_298_K_Å": {"K": {"c": 0.116, "perpendicular to c": 0.153}, "Mn": {"c": 0.105, "perpendicular to c": 0.092}, "Se": {"c": 0.095, "perpendicular to c": 0.092}, "O": {"c": 0.126, "perpendicular to c": 0.129}}}, "structure": {"cell": {"a": 5.619, "c": 18.651}, "sites": [["K", "6c", 0, 0, 0.1951], ["Mn", "3a", 0, 0, 0], ["Se", "6c", 0, 0, 0.3721], ["O", "18h", 0.1588, 0.8412, 0.59]], "relaxed_in": "r²SCAN+U (U = 1.7 eV on Mn)", "starting_structure": "a measured one from the Crystallography Open Database"}, "ground_state": {"method": "r²SCAN+U", "program": "dft", "energy_above_hull_meV_per_atom": 0, "magnetic_order": "antiferromagnetic"}, "notes_on_the_results": {"notes": ["The zone's boundary is listed only where a wave doubles the cell. The softest mode there has 48% of its kinetic energy on Se, 31% on O and 20% on Mn, and moves the atoms mostly perpendicular to c.", "The forces are those of its calculated antiferromagnetic order at 0 K."]}, "run_times": {"this_property": ["r²SCAN+U single point (22 atoms, 32 k-points, spin-polarised): 35 s on 4 vCPUs (Intel Xeon).", "r²SCAN+U single point, 91 runs (spin-polarised): from 12 s (22 atoms, 32 k-points) to 54 s (44 atoms, 16 k-points) on 16 vCPUs, summing to 41 min.", "PBEsol+U single point (22 atoms, 36 k-points, spin-polarised): 21 s on 4 vCPUs (Intel Xeon).", "PBEsol+U single point (22 atoms, 120 k-points, spin-polarised): 15 s on 16 vCPUs (AMD EPYC).", "PBEsol+U relaxation (22 atoms, 36 k-points, spin-polarised, 6 steps): 17 s on 16 vCPUs (Intel Xeon).", "PBEsol+U single point with band energies, 3 runs (22 atoms, 120 k-points, spin-polarised): from 21 s (bands at 20 k-points) to 45 s (bands at 51 k-points) on 16 vCPUs (AMD EPYC), summing to 99 s.", "PBEsol+U DFPT permittivity and Born charges with their ground state (22 atoms, 36 k-points, further k-points of its own for the field's response, spin-polarised): 71 s on 16 vCPUs (AMD EPYC).", "phonopy, phonon spectrum and thermal properties from given force constants (11 atoms): 15 s on 4 vCPUs (Intel Xeon).", "phonopy, phonon density of states from given force constants (11 atoms): 7 s on 4 vCPUs (Intel Xeon).", "phonopy, phonon dispersion from given force constants (11 atoms): 1 s on 4 vCPUs (Intel Xeon).", "Together these used 12 vCPU-hours."]}}